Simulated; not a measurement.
{"series": "Single impacts of Br at 25 eV on a monolayer of MoS₂, along the normal", "what_changes": "the aim", "about": "These values are gathered from the members' own records, and the series may have further members that aren't given here. A pair of members is compared in the methods that have both. The methods disagree on it if two put it in opposite orders, each by more than any stated margin, and it's otherwise too close to tell if one is within that margin. Signs are counted likewise. A percentage is null where the mean size is within the margin. Agreement between methods doesn't show that they're right.", "quantities": [{"quantity": "the projectile's greatest depth beneath the host's highest atom, in Å", "methods_and_checks": ["Each value is from one trajectory of a neutral atom into a slab at rest, by Born–Oppenheimer dynamics in VASP in the functional that is named. It hasn't been checked against measurements."], "members": [{"member": "a point 0.1 Å from the highest Mo atom", "note": "Its own record lists a doubt.", "r²SCAN": -0.07}, {"member": "point 1 of an evenly scattered sequence", "note": "Its own record lists a doubt.", "r²SCAN": 1.33}]}, {"quantity": "the greatest kinetic energy of any of the slab's atoms, in eV", "methods_and_checks": ["Each value is from one trajectory of a neutral atom into a slab at rest, by Born–Oppenheimer dynamics in VASP in the functional that is named. It hasn't been checked against measurements."], "members": [{"member": "a point 0.1 Å from the highest Mo atom", "note": "Its own record lists a doubt.", "r²SCAN": 6.53}, {"member": "point 1 of an evenly scattered sequence", "note": "Its own record lists a doubt.", "r²SCAN": 4.02}]}, {"quantity": "the potential energy at the step with the greatest force on the projectile, in eV", "methods_and_checks": ["Single points in VASP on structures from one r²SCAN trajectory for each member, counted from the slab at rest and the projectile far away. All the methods share those structures, and what an impact leaves is partly chance, so their agreement doesn't make a jump between members a trend. No such energy has been checked against a measurement."], "members": [{"member": "a point 0.1 Å from the highest Mo atom", "note": "Its own record lists a doubt.", "r²SCAN": 15.57, "r²SCAN+rVV10": 15.34, "PBEsol": 13.91, "RPBE": 16.05}, {"member": "point 1 of an evenly scattered sequence", "note": "Its own record lists a doubt.", "r²SCAN": 9.29, "r²SCAN+rVV10": 9.07, "PBEsol": 8.18, "RPBE": 9.8}], "agreement": {"margin": 0.2, "all methods": {"on_each_member's_sign": {"agree": 2, "disagree": 0}, "on_each_pair's_order": {"agree": 1, "disagree": 0}}, "r²SCAN+rVV10 against r²SCAN": {"on_each_member's_sign": {"agree": 2, "disagree": 0}, "on_each_pair's_order": {"agree": 1, "disagree": 0}, "mean_difference": -0.225, "mean_absolute_difference_as_percent_of_the_mean_size": 1.8, "mean_absolute_difference_in_changes_between_members_as_percent_of_their_mean_size": 0.2}, "PBEsol against r²SCAN": {"on_each_member's_sign": {"agree": 2, "disagree": 0}, "on_each_pair's_order": {"agree": 1, "disagree": 0}, "mean_difference": -1.38, "mean_absolute_difference_as_percent_of_the_mean_size": 11.1, "mean_absolute_difference_in_changes_between_members_as_percent_of_their_mean_size": 8.8}, "RPBE against r²SCAN": {"on_each_member's_sign": {"agree": 2, "disagree": 0}, "on_each_pair's_order": {"agree": 1, "disagree": 0}, "mean_difference": 0.495, "mean_absolute_difference_as_percent_of_the_mean_size": 4.0, "mean_absolute_difference_in_changes_between_members_as_percent_of_their_mean_size": 0.5}}}, {"quantity": "the lasting energy of the relaxed slab and of all that left it, in eV", "methods_and_checks": ["Single points in VASP on structures from one r²SCAN trajectory for each member, counted from the slab at rest and the projectile far away. All the methods share those structures, and what an impact leaves is partly chance, so their agreement doesn't make a jump between members a trend. No such energy has been checked against a measurement. The periodic cells are small, which can change what leaves and the damage. Such cells were tested against much larger ones with Ar, on a learned potential. Where either cell lost an atom off its top, both lost as many in about 70%. The counts of broken bonds differed by 28% of their mean. Bonds are judged by distance."], "members": [{"member": "a point 0.1 Å from the highest Mo atom", "note": "One k-point couples the damage to its periodic images, so each method's value includes +0.01 eV, by which a shifted 2×2 mesh changes r²SCAN's on the same structures. Its own record lists a doubt.", "r²SCAN": 3.0, "r²SCAN+rVV10": 3.21, "PBEsol": 3.06, "RPBE": 2.34}, {"member": "point 1 of an evenly scattered sequence", "note": "One k-point couples the damage to its periodic images, so each method's value includes +0.00 eV, by which a shifted 2×2 mesh changes r²SCAN's on the same structures. Its own record lists a doubt.", "r²SCAN": -0.57, "r²SCAN+rVV10": -0.71, "PBEsol": -0.82, "RPBE": -0.38}], "agreement": {"margin": 0.3, "all methods": {"on_each_member's_sign": {"agree": 2, "disagree": 0}, "on_each_pair's_order": {"agree": 1, "disagree": 0}}, "r²SCAN+rVV10 against r²SCAN": {"on_each_member's_sign": {"agree": 2, "disagree": 0}, "on_each_pair's_order": {"agree": 1, "disagree": 0}, "mean_difference": 0.035, "mean_absolute_difference_as_percent_of_the_mean_size": 9.8, "mean_absolute_difference_in_changes_between_members_as_percent_of_their_mean_size": 9.8}, "PBEsol against r²SCAN": {"on_each_member's_sign": {"agree": 2, "disagree": 0}, "on_each_pair's_order": {"agree": 1, "disagree": 0}, "mean_difference": -0.095, "mean_absolute_difference_as_percent_of_the_mean_size": 8.7, "mean_absolute_difference_in_changes_between_members_as_percent_of_their_mean_size": 8.7}, "RPBE against r²SCAN": {"on_each_member's_sign": {"agree": 2, "disagree": 0}, "on_each_pair's_order": {"agree": 1, "disagree": 0}, "mean_difference": -0.235, "mean_absolute_difference_as_percent_of_the_mean_size": 23.8, "mean_absolute_difference_in_changes_between_members_as_percent_of_their_mean_size": 23.8}}}]}